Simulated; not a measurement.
{"formula": "Y6GaP2S3", "space_group": "C2/m", "property": "relaxed structure and formation energy", "method": {"name": "r²SCAN", "program": "dft", "known_error": "On compounds other than oxides and halides in our tests, it missed measured formation enthalpies by 0.06 eV per atom and volumes by 1.6% on average. Its competing phases and elements may have used any of our builds. Put on one zero, their energies agreed within 0.13 meV per atom in nine of ten, but about one magnetic run in fifty ended in another state."}, "notes": ["A learned potential took the relaxation's first steps, and DFT finished it. No distortion of lower symmetry was looked for, except any that an order of spins or orbitals brings, so the crystal may be unstable against one.", "The hull is built from a list of measured and predicted phases of these elements, in the same method. Most of those were relaxed by a learned potential and then loosely by DFT, which in a few left the potential's cell as it was.", "In our tests the cohesive energies of 22 transition metals missed by 0.4 eV per atom on average, and a compound carries its elements' errors in proportion.", "The states at the Fermi level are averaged over about 0.1 eV.", "A label such as Y1 counts that element's sites, in the structure's order.", "Our list of phases has no other structure of this formula, so none was compared."], "values": {"formation_energy_eV_per_atom": -1.908, "energy_above_hull_meV_per_atom": 34, "cohesive_energy_eV_per_atom": 5.51, "band_gap_eV": 0.0, "states_at_fermi_level_per_eV_per_atom": 0.25, "unenhanced_sommerfeld_coefficient_mJ_per_K2_per_mol_of_atoms": 0.6, "density_g_per_cm3": 4.66, "volume_Å3_per_atom": 22.6, "magnetic_order": "none", "dimensions_of_bonding": 3, "is_polar": false, "nearest_neighbours_Å": {"Y–P": 2.77, "Y–S": 2.8, "Y–Ga": 2.82}, "neighbours": {"Y1": "2 P at 2.80 Å, 3 S (1 at 2.81 and 2 at 2.87 Å) and 1 Ga at 2.82 Å", "Y2": "3 P (1 at 2.77 and 2 at 2.78 Å) and 3 S (2 at 2.85 and 1 at 2.88 Å) [YP₃S₃ octahedron]", "Y3": "3 S (2 at 2.80 and 1 at 2.89 Å), 1 P at 2.83 Å and 2 Ga at 2.85 Å [YS₃P, with angles of 90, 91 and 180°]", "Ga": "6 Y (2 at 2.82 and 4 at 2.85 Å) [octahedron]", "P": "6 Y at 2.77 to 2.83 Å", "S1": "6 Y (4 at 2.80 and 2 at 2.88 Å)", "S2": "6 Y at 2.81 to 2.89 Å"}, "shortest_distances_of_other_pairs_Å": {"Y–Y": 3.88, "Ga–Ga": 3.95}, "lowest_mixture_of_other_formulas": [{"formula": "Y2PS", "space_group": "R-3m", "share_of_atoms": 0.667, "formation_energy_eV_per_atom": -2.142, "structure_is_from": "the Materials Project"}, {"formula": "Y4GaS3", "space_group": "I4/mmm", "share_of_atoms": 0.222, "formation_energy_eV_per_atom": -1.93, "structure_is_from": "Alexandria"}, {"formula": "YGa", "space_group": "Cmcm", "share_of_atoms": 0.111, "formation_energy_eV_per_atom": -0.764, "structure_is_from": "the Materials Project"}], "energy_above_that_mixture_meV_per_atom": 34}, "structure": {"cell": {"a": 17.483, "b": 3.949, "c": 8.077, "beta": 103.41}, "sites": [["Y", "4i", 0.166, 0, 0.0884], ["Y", "4i", 0.1695, 0, 0.5779], ["Y", "4i", 0.499, 0, 0.7459], ["Ga", "2a", 0, 0, 0], ["P", "4i", 0.3326, 0, 0.6646], ["S", "2c", 0, 0, 0.5], ["S", "4i", 0.3312, 0, 0.1688]], "relaxed_in": "r²SCAN", "before_relaxation": {"source": "a calculated one from the Alexandria database", "space_group": "C2/m", "cell": {"a": 17.484, "b": 3.958, "c": 8.076, "beta": 103.39}, "sites": [["Y", "4i", 0.1671, 0, 0.0885], ["Y", "4i", 0.1697, 0, 0.578], ["Y", "4i", 0.499, 0, 0.7439], ["Ga", "2a", 0, 0, 0], ["P", "4i", 0.3328, 0, 0.6653], ["S", "2c", 0, 0, 0.5], ["S", "4i", 0.3316, 0, 0.1685]]}}, "notes_on_the_results": {"notes": ["Through its 2 P and 3 S, Y1 shares edges with 8 Y, and corners with 9 Y (Y–P/S–Y 89 to 180°). Through its 3 P and 3 S, Y2 shares edges with 12 Y, and corners with 6 Y (Y–P/S–Y 179 to 180°). Through its 1 P and 3 S, Y3 shares edges with 5 Y, and corners with 10 Y (Y–S/P–Y 89 to 180°). That count leaves out Ga.", "The formation energy is relative to hcp Y (ferromagnetic in r²SCAN, unlike the real metal; the moments lower that metal by about 40 meV per Y atom), α-Ga, black P (measured enthalpies usually start from red P or else from white P, which lies higher) and orthorhombic S₈.", "No lower state came from starting with parallel spins."]}, "run_times": {"relaxation_and_ground_state": ["The learned potential PET-MAD, first guess at the structure, which DFT may not use (12 atoms): 14 s on 4 vCPUs (AMD EPYC).", "r²SCAN single point, 2 runs (12 atoms): 11 s (135 k-points, light settings) and 12 s (36 k-points, spin-polarised) on 4 vCPUs (AMD EPYC).", "r²SCAN single point, 3 runs (12 atoms): from 7 s (135 k-points, spin-polarised, light settings) to 10 s (405 k-points) on 16 vCPUs (AMD EPYC), summing to 27 s.", "r²SCAN relaxation, 2 runs (12 atoms): 11 s (160 k-points, 5 steps) and 16 s (405 k-points, 4 steps) on 16 vCPUs (AMD EPYC).", "r²SCAN single point with band energies (12 atoms, 200 k-points, bands at 239 k-points): 27 s on 16 vCPUs (Intel Xeon).", "Together these used 24 vCPU-minutes."]}}